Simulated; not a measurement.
{"title": "CCl₄ breaking its C–Cl bond, on bare diamond(100), with symmetric dimers (2×1)", "sort": "an etchant's dissociation", "process": "chemical etching, by neutral molecules or atoms in a vacuum, with no ions, light or solvent", "equation": "the surface + CCl₄(g) → CCl₃ (near the surface, with no covalent bond to it) + Cl (on 1 C)", "notation": "A star marks an atom that is bound to the rest of the solid, a dot a dangling bond, and (g) one molecule or atom in the gas.", "surface": "bare diamond(100), with symmetric dimers (2×1).", "molecules": ["CCl₄, carbon tetrachloride"], "series": [{"series": "A molecule breaks one of its bonds on a bare surface (the surface: bare diamond(100), with symmetric dimers (2×1))", "what_changes": "the etchant", "here": "CCl₄"}, {"series": "A molecule breaks one of its bonds on a bare surface (the etchant: CCl₄)", "what_changes": "the surface and its site", "here": "bare diamond(100), with symmetric dimers (2×1)"}], "method": {"slab": "The slab was cut from the bulk crystal, with 8 atomic layers and a back of H-ended dimers. The lowest 3 layers and their H are held. For this record DFT relaxed all but the 64 held atoms of the slab's 144 (C₁₂₈H₁₆), in a periodic cell of 10.06 by 10.06 Å at 90° (1.01 nm²) that is 25 Å high. The cell's sides and the held atoms' places were set beforehand, with our DFT code, another plane-wave PAW code.", "dft": "Plane-wave PAW DFT in VASP 6.6.1, with a cutoff of 500 eV, a 2×2 mesh of k-points shifted from Γ by 0.5 and 0.5 of a step, Gaussian smearing of 0.01 eV and a dipole correction. Each gas is one molecule in a box, at the same cutoff. The PAW datasets are VASP's C_GW_new, Cl_h and H_GW, whose projectors are applied in real space on slabs. Structures were converged on r²SCAN+rVV10's own forces, to 0.03 eV/Å unless a doubt says otherwise, by our optimiser, in which a learned potential only chooses the next point. Each energy is then a single point from a fresh start, with its total moment held at a whole number. Where a closed shell on a slab had orbitals that polarise easily, or a narrow gap, a start with opposed moments was tried too, and a triplet if that won, if the gap was narrow or, in r²SCAN+rVV10, if one atom had filled and empty levels close together. A molecule with a small gap was tried at other total moments. Other methods began from r²SCAN+rVV10's moments, and on a slab kept an open shell's total. The lowest state is given, and that search can miss a lower one. The values in HSE06-D3(BJ), rev-vdW-DF2 and RPBE are such single points on r²SCAN+rVV10's structures, and not those methods' own minima or saddles. RPBE has no dispersion term, so can put a state that dispersion binds, as it does a large adsorbed molecule, far too high. Short launches in RPBE start each run, seed its spins, and print the charges of r²SCAN+rVV10's orbitals, which they then hold still. Their energies and forces, of which VASP can warn, aren't used. HSE06's exact exchange is on VASP's coarser grid (PRECFOCK = Fast), which by an estimate puts about 1% of such cases off by 0.02 to 0.05 eV, or over 10% of a small value.", "search": "Paths were searched with the potential PET-MAD (PET-MAD-S 1.6, learned from r²SCAN without spin), with D3(BJ) added. From 5 choices of reacting atoms it relaxed 112 poses with the bonds half made, tried to climb from 16 of them to saddles, and drove the bonds from 10 other starts, and found 22 paths, repeats included. The choices were of these sorts: with only Cl drawn to C; with Cl drawn to C and C to C. 3 of the lowest paths were then tried in DFT. The record gives one that runs downhill from the gas if there is one, and otherwise the lowest, preferring those without side reactions. Each saddle has a negative curvature in DFT, and was followed down on both sides. A lower path, or another reaction altogether, may exist. Any barrier between the gas and the path's start wasn't searched for in DFT. Beside those counts, a second search from 40 new starts, with another learned potential, offered DFT one further path. The path that is given came from it. The lowest product was sought from poses of the whole gas, and then by 189 relaxations in another learned potential, with the fragments set down at random sites or as in like cases' products. DFT relaxed 4 of the forms that those searches gave. The times that are listed leave out those searches' runs on the potentials.", "zero_point_terms": "They are harmonic, from the vibrations of 9 atoms at and around the reacting bonds, with all the others held. DFT's are from central differences of 0.03 Å, which soften the turning of an X–H, so that a free H₂'s or HF's reads up to about 200i cm⁻¹. "}, "known_errors": ["This sort of step hasn't been checked against measurements. Where 17 saddles from the same search were set against experiments, mostly for small molecules on silicon and metals, r²SCAN+rVV10's energy from the gas was off by 0.38 eV on average (70% of their mean size), and too low in 16. These checks, and any counts of repeated searches, are from calculations in our DFT code, another code. The quickest 26 of 28 steps that were searched afresh in both codes had the same sort of outcome, though in one a search found only a part of the path. Their r²SCAN+rVV10 barriers and other energies differed by a mean 0.018 eV (under 2%), and by at most 0.05 eV but for two reaction energies (0.13 and 0.28 eV), whose searches probably found different products. The other 2 weren't compared.", "In a random 44 steps with a whole barrier, a harder search from another seed moved that by a mean 0.04 eV (3%), and lowered no highest saddle by over 0.05 eV, but in two it found only a barrier 0.3 or 0.5 eV (5 or 48%) higher. Of eight with a partial or stray path, it lowered one by 1.05 eV (75% of those barriers' mean). Of 11 with no barrier, it gave a saddle in one. ", "Energies are electronic ones, extrapolated to no smearing, with no zero-point, thermal or entropy terms and no spin–orbit coupling. They hold for this slab and coverage, and the slab's size wasn't varied for this case.", "The usual search tries only some starts, at nearby pairs of sites, so for a dissociation it can miss a much easier route, such as an attack from another side or by a farther atom."], "doubts": ["Some of these results are doubtful; see the notes after them."], "reacting_bonds": {"mechanism_searched": "One C–Cl bond parts. The halves were drawn towards open atoms of the surface, but are free to end anywhere, or to part further.", "site_and_mechanism": "with only Cl drawn to C", "bonds_to_break": ["Cl146–C145"], "pairs_that_the_search_drew_together": ["C113–Cl146"]}, "outcome": "One saddle was found on the path. The lowest product found with no other bond of the gas parted is CCl₃ (on 1 C) + Cl (on 1 C).", "values": [{"quantity": "barrier", "definition": "The energy of the saddle less that of the path's start.", "eV": {"r²SCAN+rVV10": 0.3, "HSE06-D3(BJ)": 0.5, "rev-vdW-DF2": 0.36, "RPBE": 0.48}, "agreement": "The slab's 3 methods with dispersion span 0.20 eV, or 67% of r²SCAN+rVV10's value.", "zero_point_term_to_add_eV": {"r²SCAN+rVV10": -0.03}}, {"quantity": "saddle's energy from the gas", "definition": "The energy of the saddle less that of the reactants apart. It's negative where the saddle lies below the gas's level.", "eV": {"r²SCAN+rVV10": -0.11, "HSE06-D3(BJ)": 0.13, "rev-vdW-DF2": -0.01, "RPBE": 0.7}, "agreement": "The slab's 3 methods with dispersion disagree on the sign, and span 0.24 eV, or 218% of r²SCAN+rVV10's value. RPBE, without dispersion, has the opposite sign to r²SCAN+rVV10.", "zero_point_term_to_add_eV": {"r²SCAN+rVV10": -0.01}}, {"quantity": "reverse barrier", "definition": "The energy of the saddle less that of the path's end.", "eV": {"r²SCAN+rVV10": 0.68, "HSE06-D3(BJ)": 0.84, "rev-vdW-DF2": 0.35, "RPBE": 0.55}, "agreement": "The slab's 3 methods with dispersion span 0.49 eV, or 72% of r²SCAN+rVV10's value.", "zero_point_term_to_add_eV": {"r²SCAN+rVV10": -0.02}}, {"quantity": "largest rise", "definition": "Each method's own largest rise from one state to a later one, between the reactants and the products, among the states that it calculated. In r²SCAN+rVV10 it's from the path's start to the saddle.", "eV": {"r²SCAN+rVV10": 0.3, "HSE06-D3(BJ)": 0.5, "rev-vdW-DF2": 0.36, "RPBE": 0.7}, "agreement": "The slab's 3 methods with dispersion span 0.20 eV, or 67% of r²SCAN+rVV10's value.", "zero_point_term_to_add_eV": {"r²SCAN+rVV10": -0.03}}, {"quantity": "adsorption energy", "definition": "The energy of the path's start less that of the reactants apart. It's negative where the gas binds, before it reacts. Only places near the reacting sites were searched.", "eV": {"r²SCAN+rVV10": -0.42, "HSE06-D3(BJ)": -0.37, "rev-vdW-DF2": -0.36, "RPBE": 0.22}, "agreement": "The slab's 3 methods with dispersion agree on the sign, and span 0.06 eV, or 14% of r²SCAN+rVV10's value. RPBE, without dispersion, has the opposite sign to r²SCAN+rVV10.", "zero_point_term_to_add_eV": {"r²SCAN+rVV10": 0.02}}, {"quantity": "reaction energy", "definition": "The energy of the path's end less that of the reactants apart. It's negative where the step releases energy. The product is the minimum in which this path ends, and may not be the lowest.", "eV": {"r²SCAN+rVV10": -0.79, "HSE06-D3(BJ)": -0.72, "rev-vdW-DF2": -0.36, "RPBE": 0.15}, "agreement": "The slab's 3 methods with dispersion agree on the sign, and span 0.43 eV, or 54% of r²SCAN+rVV10's value. RPBE, without dispersion, has the opposite sign to r²SCAN+rVV10.", "zero_point_term_to_add_eV": {"r²SCAN+rVV10": 0.0}}, {"quantity": "reaction energy to the lowest product found", "definition": "The energy of the same bond's splitting, to the lowest product of a separate search over sites and conformers, which a learned potential proposed and DFT relaxed. No path to that product was calculated. This case's series take this value. In it C145 is bonded to C113, Cl148, Cl149 and Cl147; Cl146 is bonded to C116.", "eV": {"r²SCAN+rVV10": -2.93, "HSE06-D3(BJ)": -2.95, "rev-vdW-DF2": -2.78, "RPBE": -1.12}, "agreement": "The slab's 3 methods with dispersion agree on the sign, and span 0.17 eV, or 6% of r²SCAN+rVV10's value. RPBE, without dispersion, has the same sign as r²SCAN+rVV10."}], "rate_constants": {"about": "log₁₀ of rates in s⁻¹ over one saddle at one site, by harmonic transition-state theory. Each takes its method's energies, and r²SCAN+rVV10's quantum vibrations of the atoms that the zero-point terms cover, with those under 50 cm⁻¹ raised to that. The spread is that of the methods with dispersion. It isn't the whole error, since tunnelling, other paths, anharmonic motion and the other atoms' entropy are left out. None is given where a barrier is too low for the theory, or from a molecule that the method binds by under 3kT. They haven't been checked against measurements, and aren't rates of growth or etching.", "tables": [{"of": "From the gas over the saddle. It's for a free site and an ideal gas at 1 Torr, and holds while adsorbed molecules mostly desorb again. None is given where they would mostly fill the site.", "rates": [{"celsius": 25, "log10_per_second": {"r²SCAN+rVV10": 3.1, "HSE06-D3(BJ)": -1.0, "rev-vdW-DF2": 1.3, "RPBE": -10.6}, "spread_in_decades": 4.1}, {"celsius": 250, "log10_per_second": {"r²SCAN+rVV10": 2.7, "HSE06-D3(BJ)": 0.4, "rev-vdW-DF2": 1.7, "RPBE": -5.1}, "spread_in_decades": 2.3}, {"celsius": 600, "log10_per_second": {"r²SCAN+rVV10": 2.7, "HSE06-D3(BJ)": 1.3, "rev-vdW-DF2": 2.1, "RPBE": -2.0}, "spread_in_decades": 1.4}]}, {"of": "From the path's start over the saddle. The molecule can desorb instead, so this doesn't rank gases by how readily they react.", "rates": [{"celsius": 25, "log10_per_second": {"r²SCAN+rVV10": 7.8, "HSE06-D3(BJ)": 4.5, "rev-vdW-DF2": 6.9, "RPBE": null}, "spread_in_decades": 3.3}, {"celsius": 250, "log10_per_second": {"r²SCAN+rVV10": 9.9, "HSE06-D3(BJ)": 8.0, "rev-vdW-DF2": 9.4, "RPBE": null}, "spread_in_decades": 1.9}, {"celsius": 600, "log10_per_second": {"r²SCAN+rVV10": 11.0, "HSE06-D3(BJ)": 9.9, "rev-vdW-DF2": 10.7, "RPBE": null}, "spread_in_decades": 1.1}]}, {"of": "Backwards from the path's end over the saddle.", "rates": [{"celsius": 25, "log10_per_second": {"r²SCAN+rVV10": 0.9, "HSE06-D3(BJ)": -1.9, "rev-vdW-DF2": 6.4, "RPBE": 3.0}, "spread_in_decades": 8.3}, {"celsius": 250, "log10_per_second": {"r²SCAN+rVV10": 5.7, "HSE06-D3(BJ)": 4.1, "rev-vdW-DF2": 8.9, "RPBE": 6.9}, "spread_in_decades": 4.8}, {"celsius": 600, "log10_per_second": {"r²SCAN+rVV10": 8.3, "HSE06-D3(BJ)": 7.3, "rev-vdW-DF2": 10.2, "RPBE": 9.0}, "spread_in_decades": 2.9}]}]}, "notes": ["In rev-vdW-DF2 the atoms' moments differ much from r²SCAN+rVV10's in the surface before the step, the path's start, the saddle and the path's end.", "In RPBE the atoms' moments differ much from r²SCAN+rVV10's in the surface before the step, the path's start, the saddle and the path's end."], "states": {"about": "All of these are r²SCAN+rVV10's, unless a key names another method. An atom's number is its place in the cell, and a bonded neighbour is any atom within about 1.3 times the sum of the covalent radii, which at a saddle can be a mere contact. Energies count from the surface before the step, with any arriving gas far away. An imaginary wavenumber is from DFT's curvature along a direction that the optimiser's model gave, so its size is roughly a lower limit. An atom's moment is that within its Voronoi cell. A slab's gap and edges are those of the whole thin slab at its k-points, surface states and underside included, so they aren't the material's own. Those points omit Γ, so they can overstate even the slab's gap, and serve only to compare states. Where a molecule has no bound empty level, its LUMO is a state of its box. The dipole is the whole cell's, and is positive where its positive end is on top. Bader's charges are from VASP's smooth valence density, in basins that critic2 found, and in tests lay up to 0.23 e from those of our DFT code (about 6% of Si's, and 10% of H's). ", "in_order": [{"state": "the surface before the step", "is": "a minimum", "bonded_neighbours_Å": {"C113": "C116 1.39, C102 1.51, C98 1.51"}, "bader_charges_e": {"C113": -0.01}, "moments_muB": {"cell": 0.0, "C128": -0.36, "C125": 0.36, "C122": 0.35, "C127": -0.35}, "gap_eV": {"r²SCAN+rVV10": 1.83, "HSE06-D3(BJ)": 2.64}, "band_edges_from_the_vacuum_eV": {"r²SCAN+rVV10": {"highest_filled": -5.95, "lowest_empty": -4.12}, "HSE06-D3(BJ)": {"highest_filled": -6.36, "lowest_empty": -3.73}}, "dipole_e_Å": -1.47}, {"state": "the arriving gas", "is": "a molecule of CCl₄", "lengths_Å": {"Cl146–C145": 1.77}, "bonded_neighbours_Å": {"C145": "Cl149 1.77, Cl148 1.77, Cl146 1.77, Cl147 1.77", "Cl146": "C145 1.77"}, "bader_charges_e": {"C145": 0.5, "Cl146": -0.12}, "homo_lumo_gap_eV": {"r²SCAN+rVV10": 5.34, "HSE06-D3(BJ)": 6.58}}, {"state": "the path's start", "is": "a minimum", "energy_eV": -0.42, "lengths_Å": {"Cl146–C145": 1.79, "C113–Cl146": 2.9}, "bonded_neighbours_Å": {"C113": "C116 1.39, C102 1.51, C98 1.51", "C145": "Cl149 1.77, Cl147 1.77, Cl148 1.77, Cl146 1.79", "Cl146": "C145 1.79"}, "bader_charges_e": {"C113": -0.01, "C145": 0.48, "Cl146": -0.14, "sum over the atoms from the gas": -0.03}, "moments_muB": {"cell": 0.0, "C119": 0.37, "C118": -0.37, "C127": 0.37, "C115": 0.36}, "gap_eV": {"r²SCAN+rVV10": 1.77, "HSE06-D3(BJ)": 2.57}, "dipole_e_Å": -1.44}, {"state": "the saddle", "is": "a saddle", "energy_eV": -0.11, "lengths_Å": {"Cl146–C145": 2.08, "C113–Cl146": 2.16}, "imaginary_wavenumber_per_cm": 397, "bonded_neighbours_Å": {"C113": "C116 1.47, C98 1.51, C102 1.51, Cl146 2.16", "C145": "Cl148 1.74, Cl147 1.74, Cl149 1.74, Cl146 2.08", "Cl146": "C145 2.08, C113 2.16"}, "bader_charges_e": {"C113": 0.02, "C145": 0.42, "Cl146": -0.23, "sum over the atoms from the gas": -0.14}, "moments_muB": {"cell": 0.0, "C116": 0.62, "C127": 0.36, "C119": 0.36, "C126": -0.36}, "gap_eV": {"r²SCAN+rVV10": 1.26, "HSE06-D3(BJ)": 1.91}, "dipole_e_Å": -1.43}, {"state": "the path's end", "is": "a minimum", "energy_eV": -0.79, "lengths_Å": {"Cl146–C145": 3.1, "C113–Cl146": 1.78}, "bonded_neighbours_Å": {"C113": "C102 1.53, C98 1.53, C116 1.57, Cl146 1.78", "C145": "Cl149 1.71, Cl147 1.71, Cl148 1.71", "Cl146": "C113 1.78"}, "bader_charges_e": {"C113": 0.15, "C145": 0.34, "Cl146": -0.23, "sum over the atoms from the gas": -0.24}, "moments_muB": {"cell": 0.0, "C116": 0.79, "C145": -0.66, "C124": 0.38, "C115": 0.37}, "gap_eV": {"r²SCAN+rVV10": 1.4, "HSE06-D3(BJ)": 2.25}, "dipole_e_Å": -1.49}]}, "structures": {"about": "Positions in Å of the reacting groups and the atoms that hold them, with the vacuum along +z. The minima and saddles are r²SCAN+rVV10's. The slab is periodic in its plane, so two bonded atoms may be printed a cell apart.", "the path's start": "C98 6.29 8.74 12.35; C102 8.80 8.74 12.35; C113 7.55 8.26 13.02; C116 7.55 6.87 13.01; C145 7.52 10.90 16.82; Cl146 7.56 9.59 15.60; Cl147 8.97 11.90 16.63; Cl148 7.50 10.18 18.43; Cl149 6.08 11.88 16.57", "the saddle": "C98 6.29 8.74 12.34; C102 8.80 8.74 12.34; C113 7.55 8.30 13.07; C116 7.55 6.84 13.03; C145 7.51 10.47 16.69; Cl146 7.53 9.21 15.03; Cl147 8.90 11.49 16.53; Cl148 7.58 9.42 18.07; Cl149 6.01 11.35 16.58", "the path's end": "C98 6.30 8.74 12.34; C102 8.79 8.74 12.34; C113 7.55 8.36 13.14; C116 7.55 6.78 13.05; C145 7.47 11.24 16.97; Cl146 7.55 9.04 14.79; Cl147 8.91 12.06 16.56; Cl148 7.47 10.32 18.41; Cl149 6.00 11.97 16.51"}, "notes_on_the_results": {"doubts": ["In r²SCAN+rVV10 this slab is slightly lower with weak magnetic moments, which may be an artefact of the functional.", "The single point of the saddle, whose energy is the one used, lies 0.05 eV above the run that made its structure, so the two are probably in different electronic states.", "The relaxation of the path's end ran out of steps, with a largest force of 0.06 eV/Å.", "The single point of the path's end has a force of 0.18 eV/Å, where the run that made its structure had 0.06."]}, "run_times": ["search for the step's paths with the learned potential PET-MAD and D3(BJ) (149 atoms): 1,319 s on 16 vCPUs (AMD EPYC).", "starts for a second search with the learned potential PET-MAD and D3(BJ) (149 atoms): 504 s on 8 vCPUs (AMD EPYC).", "searches for saddles and their ends with a learned potential, and not DFT (149 atoms): 29 s on one shared H100.", "single points on a second search's paths with the learned potential PET-MAD and D3(BJ) (149 atoms): 44 s on 4 vCPUs (AMD EPYC).", "r²SCAN+rVV10 relaxation in VASP, with the learned potential PET-MAD choosing the steps, 10 runs (144 to 149 atoms): 421 to 13,022 s each on 32 vCPUs (AMD EPYC, Intel Xeon).", "r²SCAN+rVV10 single point in VASP, after a rough start in RPBE, 12 runs (144 to 149 atoms): 1,370 to 5,070 s each on 32 vCPUs (AMD EPYC, Intel Xeon).", "r²SCAN+rVV10 relaxation of a molecule in VASP, with the learned potential PET-MAD choosing the steps (5 atoms): 135 s on 8 vCPUs (AMD EPYC).", "r²SCAN+rVV10 single point of a molecule in VASP, after a rough start in RPBE (5 atoms): 155 s on 8 vCPUs (AMD EPYC).", "r²SCAN+rVV10 search for saddles and their ends in VASP, with the learned potential PET-MAD choosing the steps (149 atoms): 54,585 s on 32 vCPUs (AMD EPYC).", "rev-vdW-DF2 single point in VASP, after a rough start in RPBE, 5 runs (144 to 149 atoms): 415 to 1,010 s each on 32 vCPUs (AMD EPYC, Intel Xeon).", "RPBE single point in VASP, after a rough start in RPBE, 5 runs (144 to 149 atoms): 331 to 893 s each on 32 vCPUs (AMD EPYC, Intel Xeon).", "HSE06-D3(BJ) single point in VASP, after a rough start in RPBE, 5 runs (144 to 149 atoms): 3,949 to 11,108 s each on 32 vCPUs (AMD EPYC, Intel Xeon).", "rev-vdW-DF2 single point of a molecule in VASP, after a rough start in RPBE (5 atoms): 35 s on 8 vCPUs (AMD EPYC).", "RPBE single point of a molecule in VASP, after a rough start in RPBE (5 atoms): 22 s on 8 vCPUs (AMD EPYC).", "HSE06-D3(BJ) single point of a molecule in VASP, after a rough start in RPBE (5 atoms): 29 s on 8 vCPUs (AMD EPYC).", "r²SCAN+rVV10 force constants by finite differences in VASP, 4 runs (144 to 149 atoms): 6,154 to 30,374 s each on 32 vCPUs (AMD EPYC, Intel Xeon).", "r²SCAN+rVV10 force constants by finite differences in VASP (5 atoms): 765 s on 8 vCPUs (AMD EPYC)."]}